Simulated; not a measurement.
{"formula": "Ba4Au3Ge20", "space_group": "Pm-3n", "property": "relaxed structure and ground state", "method": {"name": "r²SCAN", "program": "dft", "spin_orbit_shift_from": {"band gap": "r²SCAN+SOC", "formation energy": "r²SCAN+SOC"}, "in_general": "The crystal is relaxed with density functional theory in a plane-wave PAW code, using r²SCAN, a meta-GGA functional, with spin. DFT starts from a learned potential's guess (PET-MAD or PET-OMat) where that lies near the starting structure, and from the starting structure too where the guess goes far. A few collinear magnetic orders are tried wherever a moment survives, and the relaxation keeps the starting symmetry unless such an order lowers it. All this is at 0 K, for perfectly ordered crystals, without zero-point energy, spin–orbit coupling, a Hubbard U or long-range dispersion forces."}, "structure": {"cell": {"a": 10.838}, "sites": [["Ba", "2a", 0, 0, 0], ["Ba", "6c", 0.25, 0, 0.5], ["Au", "6d", 0.25, 0.5, 0], ["Ge", "16i", 0.1832, 0.1832, 0.1832], ["Ge", "24k", 0, 0.117, 0.3084]], "relaxed_in": "r²SCAN", "starting_structure": "a calculated one from the Materials Project", "before_relaxation": {"space_group": "Pm-3n", "cell": {"a": 11.004}, "sites": [["Ba", "2a", 0, 0, 0], ["Ba", "6c", 0.25, 0, 0.5], ["Au", "6d", 0.25, 0.5, 0], ["Ge", "16i", 0.1831, 0.1831, 0.1831], ["Ge", "24k", 0, 0.1167, 0.3086]]}}, "values": {"volume_Å3_per_atom": 23.58, "density_g_per_cm3": 6.76, "formation_energy_eV_per_atom": -0.365, "cohesive_energy_eV_per_atom": 3.92, "band_gap_eV": 0.0, "formation_energy_with_spin_orbit_eV_per_atom": -0.372, "band_gap_with_spin_orbit_eV": 0.0, "magnetic_order": "none"}, "notes_on_the_results": {"notes": ["Relaxed Ba₄Au₃Ge₂₀: space group Pm-3n, 54 atoms in the primitive cell, 23.58 Å³ per atom, 6.76 g/cm³", "Neighbours: Ba1 has 20 Ge (8 at 3.44 and 12 at 3.58 Å). Ba2 has 20 Ge (8 at 3.64, 8 at 4.03 and 4 at 4.20 Å) and 4 Au at 3.83 Å. Au has 4 Ge at 2.53 Å and 4 Ba at 3.83 Å. Ge1 has 4 Ge at 2.51 Å, 4 Ba (1 at 3.44 and 3 at 4.03 Å) and 3 Au at 4.03 Å [9 more Ge at 3.97 to 4.06 Å]. Ge2 has 3 Ge (2 at 2.51 and 1 at 2.54 Å), 1 Au at 2.53 Å and 4 Ba (1 at 3.58, 2 at 3.64 and 1 at 4.20 Å) [11 more Ge at 4.05 to 4.15 Å].", "Formation energy: −0.365 eV per atom, from bcc Ba (space group Im-3m), fcc Au (space group Fm-3m) and Ge (space group Fd-3m).", "Magnetism: no moments survive from a start with parallel spins.", "Band gap (r²SCAN): none, so it is a metal. Its Fermi level lies about 0.1 eV below a gap of about 0.5 eV, with 2 holes between them for every 54 atoms. The density of states at the Fermi level, averaged over about 0.1 eV, is 0.28 per eV per atom.", "In r²SCAN it is a metal with spin–orbit coupling and without it. The coupling hardly changes the density of states at the Fermi level.", "In r²SCAN the coupling lowers the formation energy by 0.007 eV per atom, to −0.372."]}, "run_times": {"this_calculation": ["The learned potential PET-MAD, first guess at the structure, which DFT may not use (54 atoms): 13 s on 4 vCPUs (AMD EPYC).", "r²SCAN single point, 4 runs (54 atoms): from 13 s (32 k-points, light settings) to 42 s (5×5×5 k-mesh) on 16 vCPUs, summing to 2.0 min.", "r²SCAN relaxation (54 atoms, 32 k-points, 3 steps): 24 s on 16 vCPUs (AMD EPYC).", "r²SCAN single point with band energies (54 atoms, 54 k-points, bands at 19 k-points): 55 s on 16 vCPUs (AMD EPYC).", "r²SCAN single point with density of states (54 atoms, 3×3×3 k-mesh, 6×6×6 k-mesh for the density of states): 53 s on 16 vCPUs (AMD EPYC).", "r²SCAN+SOC single point with density of states (54 atoms, 3×3×3 k-mesh, 6×6×6 k-mesh for the density of states): 3.4 min on 16 vCPUs (Intel Xeon).", "Together these used 2.0 vCPU-hours."]}}